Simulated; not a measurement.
{"formula": "BaPt2GaSi", "space_group": "P4/nmm", "property": "orbital make-up of the electronic states", "method": {"name": "r²SCAN, with Löwdin's projections of the states", "program": "our DFT code", "known_error": "In our tests on 61 crystals, our DFT code and VASP agreed within 0.05 eV on a centre and 1 point on a share nine times in ten, but another choice of orbitals often changes a share by 10 to 60% of itself, and typically moves a centre by 0.1 eV, or by 0.3 for an early metal's d and 0.7 for a metal's p."}, "notes": ["Our DFT code projects the states on free atoms' orbitals, made orthogonal by Löwdin's method, and our own script averages over energy, so counts and shares are approximate.", "A shell's centre is the mean energy of the middle 80% of its filled states, over all its element's atoms, and its marks are the means around their 10% and 90% points. Its count includes its share of the bonds, so a formally empty shell has one too.", "Energies are from the Fermi level, and states are counted down to −12 eV, or −17 for Ba 5p, Ga 4s, Ga 4p and Si 3p. A shell may have gaps between its marks, so its centre is a mean and needn't be a level. Weight in a distant band can pull a mark far out, and the centre too.", "Densities of states are of both spins, and are converged to about 5%, except beside narrow peaks and in dips. Those at the Fermi level are averaged over about 0.1 eV, so beside a steep edge they take in its tail.", "The rest of the states lies in shells that aren't named, such as most elements' outer s, or in no orbital, as between the atoms. Most metals' empty p shells aren't projected on, so their neighbours' counts and shares take in part of that weight.", "The empty d shell of Ba is projected on for the shares, and not for the counts.", "The d shell of Ba is wide enough to take in part of the neighbours' states, so its weight at the Fermi level can be too high.", "These states are calculated without spin–orbit coupling, which would split Ba 5p and Pt 5d."], "values": {"filled_shells": {"Ba 5p": {"electrons_per_atom": 5.9, "centre_eV": -13.18, "lower_mark_eV": -13.4, "upper_mark_eV": -11.1}, "Pt 5d": {"electrons_per_atom": 9.1, "centre_eV": -3.66, "lower_mark_eV": -5.4, "upper_mark_eV": -2.0}, "Ga 4s": {"electrons_per_atom": 1.4, "centre_eV": -6.21, "lower_mark_eV": -8.8, "upper_mark_eV": -1.3}, "Ga 4p": {"electrons_per_atom": 2.1, "centre_eV": -3.45, "lower_mark_eV": -8.8, "upper_mark_eV": -0.2}, "Si 3p": {"electrons_per_atom": 3.0, "centre_eV": -3.87, "lower_mark_eV": -6.8, "upper_mark_eV": -0.6}}, "states_at_the_fermi_level_per_eV_per_atom": 0.64, "mean_states_per_eV_per_atom_in_ranges_from_the_fermi_level": {"−1.5 to 0 eV": 0.43, "−0.3 to 0 eV": 0.57, "0 to 0.3 eV": 0.64, "0 to 1.5 eV": 0.46}, "shares_at_the_fermi_level_percent": {"Ga 4p": 28, "Pt 5d": 21, "Ba 5d": 21, "Si 3p": 18, "Ga 4s": 2, "the rest": 11}, "states_at_the_fermi_level_per_eV_per_atom_of_its_element": {"Ba 5d": 0.66, "Pt 5d": 0.34, "Ga 4s": 0.052, "Ga 4p": 0.89, "Si 3p": 0.57}}, "structure": {"origin_choice": 2, "cell": {"a": 4.439, "c": 10.283}, "sites": [["Ba", "2c", 0.25, 0.25, 0.2507], ["Pt", "2a", 0.75, 0.25, 0], ["Pt", "2c", 0.25, 0.25, 0.6376], ["Ga", "2b", 0.75, 0.25, 0.5], ["Si", "2c", 0.25, 0.25, 0.8872]], "relaxed_in": "r²SCAN", "starting_structure": "a calculated one from the Open Quantum Materials Database"}, "ground_state": {"method": "r²SCAN", "program": "our DFT code", "energy_above_hull_meV_per_atom": 100, "magnetic_order": "none"}, "notes_on_the_results": {"notes": ["Within 1.5 eV of the Fermi level the density of states, per eV and atom and averaged over about 0.1 eV, is highest (0.66) at +0.20 eV. It stays above half of that from −1.08 to +1.43 eV. Within 1.5 eV of the Fermi level it is lowest (0.25) at the lower end of that range."]}, "run_times": {"this_property": ["Our DFT code, r²SCAN single point with density of states, 2 runs (10 atoms, 256 k-points, 1,575-point k-mesh for the density of states): 18 to 20 s each on 16 vCPUs (AMD EPYC).", "Of these, the runs added for the analysis of the shells (methods run: r²SCAN) used 5.3 vCPU-minutes.", "Of these, the runs added for the analysis of the Fermi level (methods run: r²SCAN) used 4.8 vCPU-minutes.", "A calculation may also rest on runs that weren't added for it."]}}